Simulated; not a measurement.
{"material": "PtSSe (Se–Pt–S from the bottom) on GaS, parallel", "series": ["One layer on GaS, parallel, on a common lattice: the upper layer changes", "PtSSe (Se–Pt–S from the bottom) on one layer, parallel, on a common lattice: the lower layer changes"], "method": "Plane-wave PAW DFT in VASP, with static nuclei and a dipole correction, for a free-standing stack. It's relaxed in r²SCAN+rVV10 at 480 eV and 12×12 k-points, and again in each of rev-vdW-DF2, optB86b-vdW and LDA, on that method's own lattice. The layers are strained to one lattice, at which their tensions cancel, so there is no moiré. HSE06-D3(BJ) gives single points on the r²SCAN+rVV10 structures, at 350 eV and 9×9 k-points. Levels are generalised Kohn–Sham ones, on the mesh and the lines of symmetry, or for HSE06 on its mesh and at the main method's edges and valleys. Spin–orbit coupling is left out unless it's named, and starts with spin were tried in r²SCAN+rVV10. Each layer's type of structure is assumed, and it may never have been made in that form. The whole upper layer is shifted along the cell's long diagonal, and at each shift only its mean place in the plane is held. Each stacking keeps its symmetry, which in the hollows is threefold. Barriers and stresses are read from a Fourier series through those energies and slopes. Real bilayers switch by moving their walls, so the barrier gives no coercive field. The FFT grids are set by hand, so that compared runs share them, and VASP warns wherever one is under its accurate size.", "definitions": "In the eclipsed stacking the facing anions lie over each other, and the hollow ones are a third and two thirds of the cell's long diagonal from it. A stacking's letters are its planes' sites from the bottom, with capitals for the anions and a space between layers. Two layers are parallel if the sites run the same way from the first plane of each to its second. The binding energy is against the layers alone on the same lattice, per area of one interface, and a spacing is between the facing planes of atoms. The potential's step is the electrostatic potential in the vacuum above less that below, and so is positive where the dipole points up. An electron's vacuum level is that much higher below than above. The polarisation is the dipole per area, which is ε₀ times the step. The moved electrons are those that cross the middle of a gap as the layers are put together.", "known_errors": ["Against measurements, r²SCAN+rVV10's mean absolute error, as a share of their mean, is 16% for the steps of BN's and four dichalcogenides' parallel stacks of 2 to 6 layers (chiefly Wang et al., arXiv:2108.07659, and Cao et al., arXiv:2407.20303; 14 values, mostly too low; 18% in changes between like cases, with 13 of 16 the right way; mark met); 2.8% for a BN bilayer's steps up to 1.7 GPa (arXiv:2609.30491; 5 values, mostly too high; 13% in changes between like cases, with 10 of 10 the right way; mark met); 6% for the splittings at K between the layers of WSe₂ (2 values; 36% in changes between like cases, with 1 of 1 the right way; mark met); 7% for bilayers' shear modes (10 values, mostly too low; 29% in changes between like cases, with 4 of 4 the right way; mark met); 6% for their breathing modes (7 values, mostly too low; 48% in changes between like cases, with 5 of 5 the right way; mark met); 51% for a shear wall's width in WS₂ (Weston et al., arXiv:1911.12664, who don't define it; 1 value, too high; mark missed); 0.3% for hexagonal layers' lattice constants, against their bulk crystals' (11 values, mostly too high; 2.2% in changes between like cases, with 53 of 53 the right way; mark met); 1.6% for the distances between layers' middles, against their bulk crystals' (13 values, mostly too high; 3.4% in changes between like cases, with 67 of 67 the right way; mark met). The marks are our own, and were set beforehand.", "Barriers and binding energies weren't checked against measurements. In an early sample of these bilayers, the bridge's energy differs from the RPA's by 6% (40 cases, and 30% at worst) in r²SCAN+rVV10, and by 77% (40 cases, mostly above, and 124% at worst) in HSE06-D3(BJ). Neither the RPA nor HSE06-D3(BJ) has its own spacings, on which that energy depends steeply.", "The LDA has no long-range dispersion. Its binding energies in an early sample of bilayers differ from r²SCAN+rVV10's by 34% (144 cases, mostly below, and 50% at worst).", "In an early sample, Quantum ESPRESSO differs from VASP by 7% (47 cases, mostly below, and at worst −9.9 against +1.9 mV) in the step, and 11% (56 cases, mostly below, and 18% at worst) in the bridge's energy. Each such percentage is the sum of the differences' sizes over the sum of the values'. A later case can differ by more than the sample's worst.", "A Janus layer's own step differs between the codes through Quantum ESPRESSO's potentials, which were made for PBE. In one MoSSe layer its step is 11% under VASP's with PseudoDojo's and 5% over with SG15's, while harder potentials move VASP's by under 2%.", "Band edges and gaps weren't checked against measurements. These methods' gaps, HSE06's included, are usually under a free layer's quasiparticle gap."], "layers_from_the_bottom": [{"layer": "GaS", "structure": "of GaSe's type", "r²SCAN+rVV10": {"own_lattice_constant_A": 3.576, "strain_percent": 0.4, "size_of_its_own_step_V": 0.0}}, {"layer": "PtSSe (Se–Pt–S from the bottom)", "structure": "octahedral (T)", "r²SCAN+rVV10": {"own_lattice_constant_A": 3.607, "strain_percent": -0.44, "size_of_its_own_step_V": 0.737}}], "symmetry": "The two hollow stackings aren't related by symmetry, so they can differ in energy, and their dipoles needn't be opposite.", "lattice_constant_A": {"r²SCAN+rVV10": 3.591, "rev-vdW-DF2": 3.614, "optB86b-vdW": 3.608, "LDA": 3.562}, "binding_energy_in_the_lower_hollow_meV_per_A2": {"r²SCAN+rVV10": 16.49, "LDA": 10.11}, "stackings": {"first hollow": {"sites": "AbbA BcA", "spacing_A": {"r²SCAN+rVV10": 3.22, "rev-vdW-DF2": 3.124, "optB86b-vdW": 3.126, "LDA": 2.997}, "potential's_step_mV": {"r²SCAN+rVV10": -864.1, "rev-vdW-DF2": -867.4, "optB86b-vdW": -864.7, "LDA": -864.2, "HSE06-D3(BJ)": -881.9}, "upward_force_left_on_the_upper_layer_eV_per_A_per_cell": {"HSE06-D3(BJ)": -0.101}, "electrons_moved_up_1e12_per_cm2": {"r²SCAN+rVV10": [3.62]}, "shear_mode_of_rigid_layers_per_cm": {"r²SCAN+rVV10": 14.6, "rev-vdW-DF2": 15.0, "optB86b-vdW": 15.1, "LDA": 16.3}, "breathing_mode_of_rigid_layers_per_cm": {"r²SCAN+rVV10": 26.5, "rev-vdW-DF2": 26.8, "optB86b-vdW": 26.9, "LDA": 26.8}, "gap_eV": {"r²SCAN+rVV10": 1.789, "rev-vdW-DF2": 1.52, "rev-vdW-DF2 with spin–orbit coupling": 1.387, "optB86b-vdW": 1.537, "LDA": 1.53, "HSE06": 2.286}, "valence_and_conduction_edges_against_the_vacuum_above_eV": {"r²SCAN+rVV10": [-6.65, -4.86], "rev-vdW-DF2": [-6.548, -5.028], "rev-vdW-DF2 with spin–orbit coupling": [-6.426, -5.039], "optB86b-vdW": [-6.502, -4.966], "LDA": [-6.481, -4.951], "HSE06": [-6.92, -4.634]}, "their_places": {"r²SCAN+rVV10": ["0.20 of the way from Γ to K, with 6% and 94% on the layers from the bottom", "0.46 of the way from Γ to M, with 3% and 97% on the layers from the bottom"], "rev-vdW-DF2 with spin–orbit coupling": ["0.27 of the way from Γ to M, with 4% and 96% on the layers from the bottom", "0.46 of the way from Γ to M, with 5% and 95% on the layers from the bottom"], "HSE06": ["0.04 of the way from Γ to M, with 0% and 100% on the layers from the bottom", "0.46 of the way from Γ to M, with 3% and 97% on the layers from the bottom"]}}, "second hollow": {"sites": "AbbA CaB", "energy_over_the_first_hollow_meV_per_cell": {"r²SCAN+rVV10": -5.74, "optB86b-vdW": -6.6, "LDA": -9.25, "HSE06-D3(BJ)": -6.8}, "spacing_A": {"r²SCAN+rVV10": 3.182, "rev-vdW-DF2": 3.096, "optB86b-vdW": 3.097, "LDA": 2.961}, "potential's_step_mV": {"r²SCAN+rVV10": -788.6, "rev-vdW-DF2": -774.1, "optB86b-vdW": -774.6, "LDA": -741.5, "HSE06-D3(BJ)": -815.3}, "upward_force_left_on_the_upper_layer_eV_per_A_per_cell": {"HSE06-D3(BJ)": -0.096}, "electrons_moved_up_1e12_per_cm2": {"r²SCAN+rVV10": [1.27]}, "shear_mode_of_rigid_layers_per_cm": {"r²SCAN+rVV10": 16.0, "rev-vdW-DF2": 16.4, "optB86b-vdW": 16.4, "LDA": 18.1}, "breathing_mode_of_rigid_layers_per_cm": {"r²SCAN+rVV10": 27.7, "rev-vdW-DF2": 27.7, "optB86b-vdW": 27.9, "LDA": 28.6}, "gap_eV": {"r²SCAN+rVV10": 1.731, "rev-vdW-DF2": 1.495, "rev-vdW-DF2 with spin–orbit coupling": 1.342, "optB86b-vdW": 1.504, "LDA": 1.435, "HSE06": 2.268}, "valence_and_conduction_edges_against_the_vacuum_above_eV": {"r²SCAN+rVV10": [-6.634, -4.903], "rev-vdW-DF2": [-6.53, -5.035], "rev-vdW-DF2 with spin–orbit coupling": [-6.414, -5.072], "optB86b-vdW": [-6.485, -4.981], "LDA": [-6.443, -5.008], "HSE06": [-6.916, -4.648]}, "their_places": {"r²SCAN+rVV10": ["0.20 of the way from Γ to K, with 10% and 90% on the layers from the bottom", "0.77 of the way from Γ to K, with 1% and 99% on the layers from the bottom"], "rev-vdW-DF2 with spin–orbit coupling": ["0.27 of the way from Γ to M, with 4% and 96% on the layers from the bottom", "0.76 of the way from Γ to K, with 2% and 98% on the layers from the bottom"], "HSE06": ["0.03 of the way from Γ to K, with 0% and 100% on the layers from the bottom", "0.77 of the way from Γ to K, with 1% and 99% on the layers from the bottom"]}}, "bridge": {"sites": "midway between the hollows", "energy_over_the_first_hollow_meV_per_cell": {"r²SCAN+rVV10": 11.48, "LDA": 11.83, "HSE06-D3(BJ)": 20.4}, "spacing_A": {"r²SCAN+rVV10": 3.318, "LDA": 3.128}, "potential's_step_mV": {"r²SCAN+rVV10": -819.4, "LDA": -792.2, "HSE06-D3(BJ)": -843.8}, "upward_force_left_on_the_upper_layer_eV_per_A_per_cell": {"HSE06-D3(BJ)": -0.095}}, "eclipsed": {"sites": "AbbA AbC", "energy_over_the_first_hollow_meV_per_cell": {"r²SCAN+rVV10": 65.13, "optB86b-vdW": 67.79, "LDA": 57.79, "HSE06-D3(BJ)": 112.17}, "spacing_A": {"r²SCAN+rVV10": 3.862, "rev-vdW-DF2": 3.785, "optB86b-vdW": 3.775, "LDA": 3.752}, "potential's_step_mV": {"r²SCAN+rVV10": -778.9, "rev-vdW-DF2": -777.0, "optB86b-vdW": -780.8, "LDA": -738.9, "HSE06-D3(BJ)": -815.1}, "upward_force_left_on_the_upper_layer_eV_per_A_per_cell": {"HSE06-D3(BJ)": -0.082}}}, "sliding_between_the_hollows": {"change_in_the_step_from_the_first_to_the_second_mV": {"r²SCAN+rVV10": 75.5, "rev-vdW-DF2": 93.3, "optB86b-vdW": 90.1, "LDA": 122.7, "HSE06-D3(BJ)": 66.6}, "half_the_change_in_polarisation_pC_per_m": {"r²SCAN+rVV10": 0.334, "rev-vdW-DF2": 0.413, "optB86b-vdW": 0.399, "LDA": 0.543, "HSE06-D3(BJ)": 0.295}, "methods_agree_on_that_change's_sign": "yes", "methods_agree_on_the_lower_hollow": "yes", "barrier_from_the_lower_hollow_meV_per_cell": {"r²SCAN+rVV10": 17.36, "LDA": 21.4}, "barrier_from_the_lower_hollow_meV_per_A2": {"r²SCAN+rVV10": 1.554, "LDA": 1.947}, "barrier_from_the_higher_hollow_meV_per_cell": {"r²SCAN+rVV10": 11.62, "LDA": 12.14}, "largest_shear_stress_out_of_the_lower_hollow_MPa": {"r²SCAN+rVV10": 357.0, "optB86b-vdW": 380.0, "LDA": 446.0}}, "r²SCAN+rVV10_along_the_long_diagonal": {"shift_from_the_eclipsed_stacking_A": [0.0, 1.037, 2.073, 2.591, 3.11, 3.628, 4.146, 5.183], "energy_meV_per_cell": [65.13, 40.64, 0.0, 7.17, 11.48, 3.45, -5.74, 39.67], "spacing_A": [3.862, 3.588, 3.22, 3.281, 3.318, 3.256, 3.182, 3.58], "potential's_step_mV": [-778.9, -802.7, -864.1, -846.0, -819.4, -798.9, -788.6, -791.7]}, "r²SCAN+rVV10_structure_in_the_second_hollow": {"cell_A": [[3.1097, -1.7954, 0.0], [3.1097, 1.7954, 0.0], [0.0, 0.0, 25.0]], "fractional_positions": {"S": "0.0000 0.0000 0.2934; 0.0000 0.0000 0.4765; 0.3333 0.3333 0.7076", "Ga": "0.3333 0.3333 0.3362; 0.3333 0.3333 0.4338", "Se": "0.6667 0.6667 0.6038", "Pt": "0.0000 0.0000 0.6582"}}, "run_times": ["r²SCAN+rVV10 relaxation in VASP, 10 runs (3 to 4 atoms): 97 to 464 s each on 8 vCPUs (AMD EPYC, Intel Xeon).", "r²SCAN+rVV10 relaxation in VASP, 10 runs (4 to 7 atoms): 309 to 2,288 s each on 16 vCPUs (AMD EPYC, Intel Xeon).", "r²SCAN+rVV10 single point and bands in VASP, 2 runs (7 atoms): 203 to 260 s each on 32 vCPUs (AMD EPYC).", "r²SCAN+rVV10 single points in VASP, 2 runs (7 atoms): 905 to 1,010 s each on 16 vCPUs (AMD EPYC, Intel Xeon).", "rev-vdW-DF2 relaxation in VASP, 13 runs (3 to 7 atoms): 45 to 595 s each on 8 vCPUs (AMD EPYC, Intel Xeon).", "rev-vdW-DF2 relaxation in VASP, 5 runs (7 atoms): 242 to 589 s each on 16 vCPUs (AMD EPYC, Intel Xeon).", "rev-vdW-DF2 single point and bands in VASP, 2 runs (7 atoms): 169 to 181 s each on 16 vCPUs (AMD EPYC).", "rev-vdW-DF2 single point and bands with spin–orbit coupling in VASP, 2 runs (7 atoms): 666 to 1,150 s each on 32 vCPUs (AMD EPYC).", "rev-vdW-DF2 single points in VASP, 2 runs (7 atoms): 675 to 1,068 s each on 8 vCPUs (AMD EPYC).", "optB86b-vdW relaxation in VASP, 13 runs (3 to 7 atoms): 40 to 390 s each on 8 vCPUs (AMD EPYC, Intel Xeon).", "optB86b-vdW relaxation in VASP, 5 runs (7 atoms): 306 to 474 s each on 16 vCPUs (AMD EPYC, Intel Xeon).", "optB86b-vdW single point and bands in VASP, 2 runs (7 atoms): 152 to 289 s each on 16 vCPUs (AMD EPYC, Intel Xeon).", "optB86b-vdW single points in VASP, 2 runs (7 atoms): 604 to 1,028 s each on 8 vCPUs (AMD EPYC).", "LDA relaxation in VASP, 13 runs (3 to 7 atoms): 42 to 470 s each on 8 vCPUs (AMD EPYC, Intel Xeon).", "LDA relaxation in VASP, 5 runs (7 atoms): 209 to 427 s each on 16 vCPUs (AMD EPYC, Intel Xeon).", "LDA single point and bands in VASP, 2 runs (7 atoms): 115 to 116 s each on 16 vCPUs (Intel Xeon).", "LDA single points in VASP, 2 runs (7 atoms): 427 to 635 s each on 8 vCPUs (AMD EPYC).", "HSE06-D3(BJ) single point in VASP, 4 runs (7 atoms): 1,267 to 2,973 s each on 32 vCPUs (AMD EPYC, Intel Xeon).", "r²SCAN+rVV10 single points with spin in VASP, 2 runs (7 atoms): 499 to 531 s each on 16 vCPUs (AMD EPYC, Intel Xeon).", "r²SCAN+rVV10 single points of the layers, together and alone, in VASP, 2 runs (7 atoms): 340 to 456 s each on 16 vCPUs (AMD EPYC, Intel Xeon).", "r²SCAN+rVV10 relaxation in VASP (7 atoms): 619 s on 32 vCPUs (AMD EPYC)."]}